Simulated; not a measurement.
{"material": "amorphous La₂Si₂O₇", "defect": "interstitial Ag", "method": "These results are calculated by density functional theory, in the hybrid HSE06 unless a key names another functional. The film is modelled by 6 periodic cells, with no surface, which were chosen from 8 for a low energy, a wide gap and few dangling bonds. First the learned potential PET-MAD-S 1.6 quenched them from the melt at about 70 K/ps, with springs to keep hot anions from pairing. r²SCAN then aged each by keeping whichever of over 100 local disturbances lowered it, and r²SCAN+rVV10 relaxed it to zero stress. Plain r²SCAN then relaxed its atoms once more. Each site is a random hollow of a cell. The film only relaxes about the defect, and isn't melted or annealed with it, so an impurity that was there during growth may be bonded otherwise. The search can move the defect by a bond or more, and to another place at each charge. Our plane-wave PAW DFT code relaxed each charge at fixed volume and spin, first in r²SCAN (500 eV) from distorted starts and from the neighbouring charges' structures, and then in HSE06 (450 eV) from the best of those, and at some sites also from the bond that two holes make in the cell with nothing added, at Γ. Spin–orbit coupling and zero-point motion are left out. Charged cells have Kumagai and Oba's correction, and vertical levels that of Gake et al., both in our own code, with the film's dielectric constants from perturbation theory in r²SCAN, at Γ in one to three of its cells. A carrier that is trapped away from the defect gets a point charge of its own, even in a neutral cell. Where such a neutral has one pair and no spin, the defect's point charge is shifted by the dipole of the ions' moves. With a distant carrier the correction is rough, and can be off by more than the error stated below.", "known_error": "In our tests, mostly on vacancies, H and main-group guests in oxides and nitrides, a site's thermodynamic level in HSE06 moved by 0.05 eV in VASP at the same structures (root mean square), by 0.2 in a cell four times as large, and by 0.2 with 60% more starts, which moved a mean of six sites by 0.1. Most hardly moved, and a few by 1 eV or more. Those starts moved HSE06's vertical levels by 0.4 eV, and formation energies in both HSE06 and r²SCAN by 0.2, apart from two sites in Si₃N₄. Where we compared them, HSE06's gaps of such cells lay from about 1.5 eV under measured ones (SiO₂ and AlN) to about 1 over (Nb₂O₅), so whether a level near an edge is in a real film's gap isn't settled.", "check_against_measurements": "In HSE06, eleven vertical levels in amorphous oxides were 0.9 eV from measured absorption, photoemission and detrapping energies (root mean square), which misses our bar of 0.6, though an absorption also has the attraction that these leave out. The error in a change was 1.2 eV, against 2.1 for predicting none. HSE06's thermodynamic levels in two silicate glasses failed against redox potentials in melts: under 80% of pairs were in order, and changes were worse than predicting none. A melt compensates each charge and these cells don't, and the errors follow the defect's charge, by about 1 eV for each unit.", "definitions": "A level is the Fermi level at which two relaxed charges are equal in energy, whatever barrier lies between them. A vertical level keeps the atoms of its first charge, and has no attraction between electron and hole. Each method's edges are its own highest filled and lowest empty levels of the same cell with nothing added. They can be tail states, and they and the film's own traps can lie on the miscoordinated atoms that a fast quench leaves. U is the level at which a charge gains an electron less that at which it loses one. It is given only at sites where every carrier is on or beside the defect, and the spin on the Ag changes in both steps with no bond between anions made or broken, so its mean needn't be the difference of the mean levels. A carrier counts as spread if under about half of it lies in a sphere of 15 atoms' volume. So small a cell can't hold a shallow, hydrogen-like state. A state with no unpaired electron is spin-restricted. Each method has its own state of each charge, which is the lowest that it found before any correction, except that one with a spread carrier has to be 0.7 eV lower to count, and one with a carrier trapped elsewhere 0.5 eV. Charges that weren't tried can be lower, as the film itself can trap further carriers. A bond is any contact within 0.45 Å of the covalent radii's sum that no third atom bridges at over 80°. But two cations, or two anions, that have two N or O neighbours in common count as bonded only if they share a filled orbital near the gap. Formation energies have the Fermi level at the method's own valence edge, and exchange atoms with fcc Ag. They leave out what the glass itself gained, where undoing the defect shows a gain. If the Ag held all the change, its formal valence would be the charge.", "charges_tried": ["+3", "+2", "+1", "0", "−1"], "sites": 6, "levels": [{"charges": "+3/+2", "above_valence_edge_in_hse06_ev": {"mean": 1.6, "standard_deviation": 0.49, "sites": 6}, "below_conduction_edge_in_hse06_ev": {"mean": 4.23, "standard_deviation": 0.46, "sites": 6}, "above_valence_edge_by_site_in_hse06_ev": [2.47, 1.26, 1.09, 1.67, 1.73, 1.38], "above_valence_edge_in_r2scan_ev": {"mean": 0.66, "standard_deviation": 0.56, "sites": 6}, "notes_on_hse06": ["At 5 of the 6 sites a carrier lies mainly on the film's atoms beyond the defect's first neighbours at charge +3, in a trap that the film has anyway or that the defect made.", "At 1 of the 6 sites a carrier lies mainly on the film's atoms beyond the defect's first neighbours at charge +3 and +2, in a trap that the film has anyway or that the defect made."]}, {"charges": "+2/+1", "above_valence_edge_in_hse06_ev": {"mean": 0.9, "standard_deviation": 0.18, "sites": 6}, "below_conduction_edge_in_hse06_ev": {"mean": 4.93, "standard_deviation": 0.28, "sites": 6}, "above_valence_edge_by_site_in_hse06_ev": [0.74, 0.94, 1.05, 0.74, 0.79, 1.16], "above_valence_edge_where_all_carriers_are_on_or_beside_the_defect_in_hse06_ev": {"mean": 0.85, "standard_deviation": 0.14, "sites": 5}, "above_valence_edge_in_r2scan_ev": {"mean": 0.32, "standard_deviation": 0.14, "sites": 6}, "notes_on_hse06": ["At 1 of the 6 sites a carrier lies mainly on the film's atoms beyond the defect's first neighbours at charge +2, in a trap that the film has anyway or that the defect made."]}, {"charges": "+1/0", "above_valence_edge_in_hse06_ev": {"mean": 4.45, "standard_deviation": 0.19, "sites": 6}, "below_conduction_edge_in_hse06_ev": {"mean": 1.39, "standard_deviation": 0.28, "sites": 6}, "above_valence_edge_by_site_in_hse06_ev": [4.61, 4.62, 4.1, 4.36, 4.54, 4.46], "above_valence_edge_in_r2scan_ev": {"mean": 3.61, "standard_deviation": 0.24, "sites": 6}}, {"charges": "0/−1", "above_valence_edge_in_hse06_ev": {"mean": 3.99, "standard_deviation": 0.32, "sites": 6}, "below_conduction_edge_in_hse06_ev": {"mean": 1.84, "standard_deviation": 0.34, "sites": 6}, "above_valence_edge_by_site_in_hse06_ev": [4.37, 3.48, 3.86, 4.1, 3.9, 4.26], "above_valence_edge_in_r2scan_ev": {"mean": 3.15, "standard_deviation": 0.35, "sites": 6}}, {"charges": "+3/+1", "above_valence_edge_in_hse06_ev": {"mean": 1.25, "standard_deviation": 0.19, "sites": 6}, "below_conduction_edge_in_hse06_ev": {"mean": 4.58, "standard_deviation": 0.22, "sites": 6}, "above_valence_edge_by_site_in_hse06_ev": [1.6, 1.1, 1.07, 1.21, 1.26, 1.27], "above_valence_edge_in_r2scan_ev": {"mean": 0.49, "standard_deviation": 0.26, "sites": 6}, "notes_on_hse06": ["At all 6 sites a carrier lies mainly on the film's atoms beyond the defect's first neighbours at charge +3, in a trap that the film has anyway or that the defect made."]}, {"charges": "+1/−1", "above_valence_edge_in_hse06_ev": {"mean": 4.22, "standard_deviation": 0.19, "sites": 6}, "below_conduction_edge_in_hse06_ev": {"mean": 1.61, "standard_deviation": 0.26, "sites": 6}, "above_valence_edge_by_site_in_hse06_ev": [4.49, 4.05, 3.98, 4.23, 4.22, 4.36], "above_valence_edge_in_r2scan_ev": {"mean": 3.38, "standard_deviation": 0.22, "sites": 6}}], "vertical_levels": [{"from_charge": "+2", "to_charge": "+3", "above_valence_edge_in_hse06_ev": {"mean": -0.84, "standard_deviation": 0.21, "sites": 3}, "below_conduction_edge_in_hse06_ev": {"mean": 6.62, "standard_deviation": 0.04, "sites": 3}, "above_valence_edge_by_site_in_hse06_ev": [null, -0.77, -0.67, null, -1.07, null], "notes_on_hse06": ["At 3 of the 6 sites there is no value, as a carrier lay away from the defect, the orbital nearest the gap wasn't the defect's, the changed state wasn't found on it, or a calculation failed. Any mean leaves such sites out.", "At 3 of the 6 sites it lies within the valence band."]}, {"from_charge": "+2", "to_charge": "+1", "above_valence_edge_in_hse06_ev": {"mean": 2.43, "standard_deviation": 0.17, "sites": 5}, "below_conduction_edge_in_hse06_ev": {"mean": 3.42, "standard_deviation": 0.3, "sites": 5}, "above_valence_edge_by_site_in_hse06_ev": [2.35, 2.49, 2.61, 2.17, 2.52, null], "notes_on_hse06": ["At 1 of the 6 sites there is no value, as a carrier lay away from the defect, the orbital nearest the gap wasn't the defect's, the changed state wasn't found on it, or a calculation failed. Any mean leaves such sites out."]}, {"from_charge": "+1", "to_charge": "+2", "above_valence_edge_in_hse06_ev": {"mean": -0.43, "standard_deviation": 0.12, "sites": 5}, "below_conduction_edge_in_hse06_ev": {"mean": 6.28, "standard_deviation": 0.22, "sites": 5}, "above_valence_edge_by_site_in_hse06_ev": [-0.49, -0.33, -0.28, -0.48, -0.56, null], "notes_on_hse06": ["At 5 of the 6 sites it lies within the valence band.", "At 1 of the 6 sites there is no value, as a carrier lay away from the defect, the orbital nearest the gap wasn't the defect's, the changed state wasn't found on it, or a calculation failed. Any mean leaves such sites out."]}, {"from_charge": "+1", "to_charge": "0", "above_valence_edge_in_hse06_ev": {"mean": 5.71, "standard_deviation": 0.09, "sites": 2}, "below_conduction_edge_in_hse06_ev": {"mean": 0.34, "standard_deviation": 0.07, "sites": 2}, "above_valence_edge_by_site_in_hse06_ev": [5.77, null, 5.64, null, null, null], "notes_on_hse06": ["At 4 of the 6 sites there is no value, as a carrier lay away from the defect, the orbital nearest the gap wasn't the defect's, the changed state wasn't found on it, or a calculation failed. Any mean leaves such sites out."]}, {"from_charge": "0", "to_charge": "+1", "above_valence_edge_in_hse06_ev": {"mean": 2.67, "standard_deviation": 0.39, "sites": 6}, "below_conduction_edge_in_hse06_ev": {"mean": 3.16, "standard_deviation": 0.32, "sites": 6}, "above_valence_edge_by_site_in_hse06_ev": [3.14, 3.09, 2.19, 2.65, 2.31, 2.65]}, {"from_charge": "0", "to_charge": "−1", "above_valence_edge_in_hse06_ev": {"mean": 5.25, "standard_deviation": 0.29, "sites": 6}, "below_conduction_edge_in_hse06_ev": {"mean": 0.58, "standard_deviation": 0.25, "sites": 6}, "above_valence_edge_by_site_in_hse06_ev": [5.6, 5.5, 4.87, 5.2, 4.97, 5.36]}, {"from_charge": "−1", "to_charge": "0", "above_valence_edge_in_hse06_ev": {"mean": 2.71, "standard_deviation": 0.63, "sites": 6}, "below_conduction_edge_in_hse06_ev": {"mean": 3.13, "standard_deviation": 0.66, "sites": 6}, "above_valence_edge_by_site_in_hse06_ev": [3.18, 1.47, 2.79, 2.92, 2.79, 3.11]}], "u_by_charge_in_hse06_ev": {"+1": {"mean": 3.6, "standard_deviation": 0.32, "sites": 5}, "0": {"mean": -0.45, "standard_deviation": 0.37, "sites": 6}}, "states_in_hse06": [{"charge": "+3", "sites_by_where_its_carriers_lie": {"some trapped elsewhere in the film": 6}, "sites_where_it_is_the_lowest_of_the_charges_tried_somewhere_in_the_gap": 6, "sites_by_unpaired_electrons": {"0": 6}, "sites_with_a_new_bond_between_anions": {"O–O": 6}, "bonds_of_the_added_Ag": {"O": {"mean_number": 3.2, "mean_length_angstrom": 2.34}, "La": {"mean_number": 0.3, "mean_length_angstrom": 3.04}}, "formation_energy_in_r2scan_ev": {"mean": -1.64, "standard_deviation": 0.36, "sites": 6}}, {"charge": "+2", "sites_by_where_its_carriers_lie": {"on or beside the defect": 5, "some trapped elsewhere in the film": 1}, "sites_where_it_is_the_lowest_of_the_charges_tried_somewhere_in_the_gap": 0, "sites_by_unpaired_electrons": {"1": 6}, "sites_by_element_with_most_spin": {"Ag": 4, "O": 2}, "the_guests_spin_and_bonds_are_of": "the 5 of these sites with no carrier elsewhere", "spin_on_the_added_Ag_where_the_state_has_unpaired_electrons": {"mean": 0.43, "standard_deviation": 0.07, "sites": 5}, "bonds_of_the_added_Ag": {"O": {"mean_number": 4.2, "mean_length_angstrom": 2.21}}, "formation_energy_in_r2scan_ev": {"mean": -0.97, "standard_deviation": 0.68, "sites": 6}}, {"charge": "+1", "sites_by_where_its_carriers_lie": {"on or beside the defect": 6}, "sites_where_it_is_the_lowest_of_the_charges_tried_somewhere_in_the_gap": 6, "sites_by_unpaired_electrons": {"0": 6}, "bonds_of_the_added_Ag": {"O": {"mean_number": 3.5, "mean_length_angstrom": 2.35}}, "formation_energy_in_r2scan_ev": {"mean": -0.66, "standard_deviation": 0.66, "sites": 6}}, {"charge": "0", "sites_by_where_its_carriers_lie": {"on or beside the defect": 6}, "sites_where_it_is_the_lowest_of_the_charges_tried_somewhere_in_the_gap": 0, "sites_by_unpaired_electrons": {"1": 6}, "sites_by_element_with_most_spin": {"Ag": 6}, "spin_on_the_added_Ag_where_the_state_has_unpaired_electrons": {"mean": 0.45, "standard_deviation": 0.06, "sites": 6}, "bonds_of_the_added_Ag": {"O": {"mean_number": 2.0, "mean_length_angstrom": 2.39}, "La": {"mean_number": 1.7, "mean_length_angstrom": 3.13}}, "formation_energy_in_r2scan_ev": {"mean": 2.95, "standard_deviation": 0.65, "sites": 6}}, {"charge": "−1", "sites_by_where_its_carriers_lie": {"on or beside the defect": 6}, "sites_where_it_is_the_lowest_of_the_charges_tried_somewhere_in_the_gap": 6, "sites_by_unpaired_electrons": {"0": 6}, "bonds_of_the_added_Ag": {"La": {"mean_number": 2.5, "mean_length_angstrom": 3.17}, "O": {"mean_number": 0.8, "mean_length_angstrom": 2.38}, "Si": {"mean_number": 0.2, "mean_length_angstrom": 2.41}}, "formation_energy_in_r2scan_ev": {"mean": 6.1, "standard_deviation": 0.84, "sites": 6}}], "film": {"cells": 6, "atoms_in_a_cell": {"La": 20, "O": 70, "Si": 20}, "atoms_of_all_its_cells_by_number_of_bonds_in_r2scan": {"La": {"6": 12, "7": 42, "8": 59, "9": 7}, "O": {"2": 26, "3": 247, "4": 147}, "Si": {"4": 120}}, "density_in_r2scan_rvv10_g_per_cm3": 4.7, "static_dielectric_constant_in_r2scan": 13.55, "electronic_dielectric_constant_in_r2scan": 3.26, "gap_in_hse06_ev": 5.83, "gap_in_r2scan_ev": 4.61, "cells_found_to_trap_one_hole_stably_with_nothing_added_in_hse06": "6 of 6", "level_of_that_hole_above_valence_edge_in_hse06_ev": {"mean": 1.02, "standard_deviation": 0.19, "sites": 6}, "cells_found_to_trap_one_electron_stably_with_nothing_added_in_hse06": "6 of 6", "level_of_that_electron_above_valence_edge_in_hse06_ev": {"mean": 5.15, "standard_deviation": 0.28, "sites": 6}}, "run_times": ["a batch of r²SCAN relaxations in our DFT code, 182 runs (110 to 111 atoms): 13 to 785 s each on 16 vCPUs (AMD EPYC).", "a batch of HSE06 relaxations in our DFT code, 58 runs (110 to 111 atoms): 39 to 770 s each on 16 vCPUs (AMD EPYC, Intel Xeon).", "a batch of HSE06 single points in our DFT code, 6 runs (111 atoms): 147 to 5,881 s each on 16 vCPUs (AMD EPYC).", "a further HSE06 relaxation in our DFT code, 12 runs (111 atoms): 75 to 754 s each on 16 vCPUs (Intel Xeon).", "a further r²SCAN relaxation in our DFT code, 11 runs (111 atoms): 27 to 232 s each on 16 vCPUs (Intel Xeon)."]}